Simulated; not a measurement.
{"material": "amorphous Sr₀.₇Al₀.₃O₀.₉₉N₀.₁₁ on Ge", "family": "amorphous insulators on silicon, germanium and other cubic channels", "design": {"channel": "Ge", "host": "Sr", "guest": "Al", "share": 0.3, "nitrogen": 0.1}, "what": "one periodic stack of amorphous Sr₀.₇Al₀.₃O₀.₉₉N₀.₁₁ and Ge(001), with two interfaces", "formula": "Al19Sr45Ge88N9O76", "method": "A stack is periodic, with two abrupt interfaces on Ge(001), and has no native oxide, interlayer, hydrogen or fixed charge. The insulator has just enough extra anions to take the electrons of the faces' cut bonds. The insulator was melted and quenched between the faces by the learned potential PET-MAD, with every mass set to 25 u, under restraints that keep the channel whole, its back bonds free of anions, the anions apart and the film unpolarised. Then r²SCAN relaxed it for up to about eight steps at one k-point, with the channel's inner planes held, and lined up the two sides by the potentials at their atoms. The insulator's edges are medians over 6 cells of the glass alone, which PET-MAD quenched and r²SCAN relaxed. They are from PBE0 with 1/ε∞ of exact exchange, in one snapshot of PET-MAD's zero-point and 300 K vibrations. The channel's edges are HSE06's at r²SCAN's lattice, with the valence edge raised as spin–orbit coupling raises r²SCAN's. The code is our DFT code, but for the channel's lattice and spin–orbit shift and the glass's ε∞, which are VASP's.", "check_against_measurements": {"summary": "This method failed its check, against internal photoemission from one group on 12 channels and photoemission from seven groups on silicon. Between channels, a change in the insulator's conduction edge over the channel's valence edge was 0.68 eV off (root mean square), where 0.5 was allowed and predicting no change gives 0.70. A change of insulator was 0.69 eV off for electrons, against 0.64, and 0.87 for holes, against 0.92. Without silica, both were about twice as far off as predicting no change. Against internal photoemission, the conduction edges of insulators other than silica lay 0.5 eV too low on silicon, on average, and 0.5 eV too high on germanium. Barriers for holes were 0.7 eV too high on average, and Al₂O₃'s and HfO₂'s on silicon 0.9 to 2.3 eV too high. Nine of the alloy channels weren't compared, SiGe among them. The channel's gap, which the barrier for electrons subtracts, is unchecked, as are the density, the permittivity and the bonds.", "properties": {}}, "caveats": ["The potential feels no long-range field, and it sets where the ions near the interface end up, and so the interface's dipole. Melting eight pairs again in r²SCAN moved their mean barriers by up to 0.7 eV, and the standard errors leave that out.", "A stack has a gap if r²SCAN gives it over 0.3 eV at its one k-point. The others are averaged in, and the mean is unsound if they are the majority.", "By our own rule, a cell is partly crystallised if its cations' strongest Bragg peak is over half a perfect crystal's. Glassy ones have 0.15 to 0.4 of it, and some lie between.", "The hybrid's gaps of these glasses can miss those of real films by about 2 eV either way. Silica's is 9.9 eV against a measured 8.9 (Afanas'ev and Stesmans, 2000)."], "this_stack": {"electron_barrier_ev": 1.654, "hole_barrier_ev": 1.764, "r2scan_gap_at_one_k_point_ev": 0.568}, "mean_of_all_stacks": {"electron_barrier_ev": 1.795, "hole_barrier_ev": 1.622, "percent_with_a_gap": 50.0}, "partly_crystallised": false, "strongest_bragg_peak_of_the_cations": 0.159, "mean_atom_of_the_channel_faces": {"bonds_to_insulator_anions": 2.0, "bonds_to_insulator_cations": 0.0, "bonds_along_the_face": 0.0, "share_with_under_four_bonds": 0.0}, "largest_force_left_ev_angstrom": 0.294, "quench_ps": 14.1, "structure_from_learned_potential": {"lattice_angstrom": [[11.361, 0.0, 0.0], [0.0, 11.361, 0.0], [0.0, 0.0, 36.507]], "sites_fractional": [["Ge", 0.0061, 0.9704, 0.3843], ["Ge", 0.2708, 0.2594, 0.3957], ["Ge", 0.9885, 0.4786, 0.3881], ["Ge", 0.2784, 0.7729, 0.397], ["Ge", 0.5085, 0.9428, 0.3981], ["Ge", 0.7598, 0.2674, 0.3853], ["Ge", 0.489, 0.4685, 0.3934], ["Ge", 0.7812, 0.7646, 0.3791], ["Ge", 0.1373, 0.3685, 0.3527], ["Ge", 0.3912, 0.1108, 0.3594], ["Ge", 0.148, 0.8635, 0.3491], ["Ge", 0.3773, 0.6235, 0.3562], ["Ge", 0.6213, 0.3751, 0.3481], ["Ge", 0.8833, 0.1217, 0.351], ["Ge", 0.6279, 0.8705, 0.3469], ["Ge", 0.8885, 0.6157, 0.3462], ["Ge", 0.0048, 0.2514, 0.3125], ["Ge", 0.2599, 0.006, 0.3135], ["Ge", 0.0081, 0.7511, 0.3105], ["Ge", 0.2533, 0.5032, 0.3137], ["Ge", 0.4952, 0.2424, 0.3133], ["Ge", 0.7519, 0.0042, 0.3112], ["Ge", 0.497, 0.7425, 0.3122], ["Ge", 0.7488, 0.5004, 0.3104], ["Ge", 0.125, 0.125, 0.2723], ["Ge", 0.375, 0.375, 0.2723], ["Ge", 0.125, 0.625, 0.2723], ["Ge", 0.375, 0.875, 0.2723], ["Ge", 0.625, 0.125, 0.2723], ["Ge", 0.875, 0.375, 0.2723], ["Ge", 0.625, 0.625, 0.2723], ["Ge", 0.875, 0.875, 0.2723], ["Ge", 0.0, 0.0, 0.2334], ["Ge", 0.25, 0.25, 0.2334], ["Ge", 0.0, 0.5, 0.2334], ["Ge", 0.25, 0.75, 0.2334], ["Ge", 0.5, 0.0, 0.2334], ["Ge", 0.75, 0.25, 0.2334], ["Ge", 0.5, 0.5, 0.2334], ["Ge", 0.75, 0.75, 0.2334], ["Ge", 0.125, 0.375, 0.1945], ["Ge", 0.375, 0.125, 0.1945], ["Ge", 0.125, 0.875, 0.1945], ["Ge", 0.375, 0.625, 0.1945], ["Ge", 0.625, 0.375, 0.1945], ["Ge", 0.875, 0.125, 0.1945], ["Ge", 0.625, 0.875, 0.1945], ["Ge", 0.875, 0.625, 0.1945], ["Ge", 0.0, 0.25, 0.1556], ["Ge", 0.25, 0.0, 0.1556], ["Ge", 0.0, 0.75, 0.1556], ["Ge", 0.25, 0.5, 0.1556], ["Ge", 0.5, 0.25, 0.1556], ["Ge", 0.75, 0.0, 0.1556], ["Ge", 0.5, 0.75, 0.1556], ["Ge", 0.75, 0.5, 0.1556], ["Ge", 0.125, 0.125, 0.1167], ["Ge", 0.375, 0.375, 0.1167], ["Ge", 0.125, 0.625, 0.1167], ["Ge", 0.375, 0.875, 0.1167], ["Ge", 0.625, 0.125, 0.1167], ["Ge", 0.875, 0.375, 0.1167], ["Ge", 0.625, 0.625, 0.1167], ["Ge", 0.875, 0.875, 0.1167], ["Ge", 0.9971, 0.9999, 0.0773], ["Ge", 0.2485, 0.2569, 0.0763], ["Ge", 0.9907, 0.504, 0.0767], ["Ge", 0.2504, 0.75, 0.0771], ["Ge", 0.4932, 0.0115, 0.0773], ["Ge", 0.753, 0.2532, 0.0757], ["Ge", 0.4906, 0.5134, 0.076], ["Ge", 0.7416, 0.7616, 0.0741], ["Ge", 0.1077, 0.3691, 0.0377], ["Ge", 0.3847, 0.1453, 0.0361], ["Ge", 0.1256, 0.8774, 0.0396], ["Ge", 0.3806, 0.6508, 0.0327], ["Ge", 0.6333, 0.4011, 0.0408], ["Ge", 0.8854, 0.1282, 0.0361], ["Ge", 0.6147, 0.9054, 0.0333], ["Ge", 0.872, 0.6373, 0.0363], ["Ge", 0.034, 0.2146, 0.9908], ["Ge", 0.2464, 0.0145, 0.0043], ["Ge", 0.0138, 0.7423, 0.997], ["Ge", 0.2153, 0.5254, 0.0067], ["Ge", 0.5408, 0.2694, 0.9986], ["Ge", 0.7257, 0.0532, 0.9941], ["Ge", 0.4642, 0.8504, 0.9857], ["Ge", 0.7474, 0.5197, 0.9956], ["Sr", 0.3233, 0.7068, 0.6214], ["Sr", 0.8141, 0.6178, 0.8276], ["O", 0.9192, 0.1314, 0.64], ["Sr", 0.5672, 0.3073, 0.4755], ["Sr", 0.9637, 0.6098, 0.598], ["Sr", 0.3544, 0.659, 0.7134], ["Sr", 0.5353, 0.101, 0.5875], ["O", 0.6753, 0.5883, 0.9592], ["O", 0.9461, 0.1374, 0.8113], ["Sr", 0.4249, 0.0782, 0.8026], ["O", 0.3136, 0.0494, 0.5232], ["O", 0.3868, 0.3595, 0.411], ["O", 0.764, 0.3625, 0.5032], ["O", 0.2461, 0.4146, 0.8559], ["Sr", 0.2036, 0.7422, 0.8019], ["O", 0.3929, 0.5175, 0.9103], ["Al", 0.3262, 0.2891, 0.8688], ["Al", 0.715, 0.8395, 0.7476], ["O", 0.7972, 0.7665, 0.8727], ["Sr", 0.6975, 0.7428, 0.6523], ["O", 0.9077, 0.6908, 0.6521], ["O", 0.1371, 0.7775, 0.7391], ["O", 0.3982, 0.6007, 0.8335], ["O", 0.2955, 0.1459, 0.5865], ["O", 0.1282, 0.8175, 0.5115], ["O", 0.2066, 0.6565, 0.8825], ["Sr", 0.4645, 0.93, 0.4916], ["Al", 0.2371, 0.7095, 0.5295], ["O", 0.7839, 0.8761, 0.7046], ["O", 0.8983, 0.1482, 0.7337], ["Sr", 0.0229, 0.7604, 0.8847], ["Al", 0.9587, 0.2295, 0.7711], ["O", 0.9764, 0.3924, 0.5275], ["O", 0.2015, 0.2757, 0.5255], ["O", 0.7765, 0.9382, 0.7796], ["O", 0.9522, 0.4858, 0.8627], ["O", 0.7202, 0.6968, 0.7687], ["O", 0.8058, 0.8804, 0.4815], ["O", 0.8777, 0.358, 0.7835], ["O", 0.3827, 0.7738, 0.5298], ["Al", 0.4975, 0.8983, 0.7016], ["Sr", 0.7197, 0.7216, 0.5391], ["O", 0.5992, 0.9238, 0.5486], ["O", 0.0229, 0.8385, 0.8194], ["Sr", 0.1986, 0.4598, 0.565], ["N", 0.1109, 0.9964, 0.6904], ["N", 0.3952, 0.8567, 0.4205], ["Sr", 0.1303, 0.028, 0.8299], ["Sr", 0.5112, 0.2571, 0.6768], ["O", 0.4662, 0.26, 0.5349], ["O", 0.7879, 0.5109, 0.5708], ["Sr", 0.9699, 0.9353, 0.7465], ["O", 0.7482, 0.9884, 0.9498], ["Sr", 0.0022, 0.7471, 0.4613], ["Al", 0.8446, 0.4796, 0.5272], ["O", 0.7338, 0.3041, 0.9087], ["N", 0.9549, 0.2329, 0.9474], ["Sr", 0.0336, 0.4413, 0.9254], ["Sr", 0.8161, 0.3109, 0.6117], ["Sr", 0.7568, 0.0868, 0.6816], ["O", 0.9203, 0.821, 0.5682], ["Sr", 0.3146, 0.0446, 0.6548], ["O", 0.8611, 0.1927, 0.56], ["O", 0.8435, 0.4251, 0.9707], ["N", 0.1557, 0.6904, 0.5733], ["Sr", 0.8504, 0.9453, 0.8381], ["N", 0.3327, 0.9285, 0.9696], ["O", 0.8521, 0.6039, 0.4998], ["N", 0.3842, 0.9134, 0.5962], ["O", 0.5892, 0.7476, 0.4845], ["O", 0.7344, 0.7151, 0.4229], ["Sr", 0.5167, 0.7582, 0.7986], ["O", 0.8657, 0.379, 0.3989], ["Sr", 0.5331, 0.4328, 0.5855], ["Al", 0.2415, 0.4002, 0.6486], ["Al", 0.1932, 0.8678, 0.7032], ["O", 0.2839, 0.2654, 0.6723], ["O", 0.6345, 0.2807, 0.7265], ["Al", 0.5525, 0.3317, 0.8294], ["O", 0.0405, 0.9975, 0.43], ["O", 0.6602, 0.4456, 0.8315], ["O", 0.295, 0.1527, 0.8492], ["Al", 0.3248, 0.2, 0.5403], ["Sr", 0.8301, 0.3084, 0.8477], ["O", 0.4905, 0.3406, 0.9564], ["Sr", 0.0669, 0.1861, 0.5892], ["Sr", 0.8253, 0.0549, 0.4425], ["O", 0.1201, 0.6322, 0.9804], ["O", 0.5146, 0.7572, 0.6807], ["O", 0.5328, 0.0289, 0.6759], ["O", 0.2271, 0.4965, 0.6874], ["Sr", 0.1364, 0.0888, 0.4808], ["O", 0.1227, 0.9665, 0.5755], ["O", 0.2532, 0.5711, 0.507], ["O", 0.2422, 0.5241, 0.7771], ["O", 0.0727, 0.9722, 0.8898], ["Sr", 0.4111, 0.6482, 0.4665], ["Sr", 0.0879, 0.4253, 0.8122], ["Al", 0.6888, 0.8182, 0.4569], ["O", 0.9294, 0.1478, 0.4909], ["O", 0.2099, 0.7012, 0.433], ["Sr", 0.2427, 0.0662, 0.9175], ["Al", 0.2781, 0.994, 0.5695], ["Sr", 0.7121, 0.1415, 0.7686], ["O", 0.2954, 0.2712, 0.9159], ["O", 0.1052, 0.2693, 0.7607], ["Al", 0.3883, 0.5109, 0.794], ["N", 0.6163, 0.2719, 0.6206], ["Sr", 0.6064, 0.4821, 0.9047], ["Al", 0.8018, 0.2866, 0.952], ["Al", 0.8844, 0.264, 0.5183], ["O", 0.4798, 0.3195, 0.8718], ["O", 0.6977, 0.2291, 0.4278], ["O", 0.2432, 0.4563, 0.9633], ["O", 0.4762, 0.5821, 0.7611], ["Sr", 0.7263, 0.7792, 0.9358], ["Sr", 0.3052, 0.6965, 0.9402], ["Sr", 0.054, 0.6279, 0.6959], ["O", 0.1828, 0.7643, 0.666], ["O", 0.5577, 0.7034, 0.5874], ["N", 0.1396, 0.099, 0.9775], ["O", 0.1057, 0.3773, 0.6232], ["Sr", 0.0543, 0.1958, 0.6889], ["O", 0.3447, 0.8963, 0.8101], ["O", 0.8862, 0.8692, 0.3969], ["O", 0.3416, 0.4647, 0.616], ["N", 0.6717, 0.1976, 0.9766], ["O", 0.6148, 0.1886, 0.8251], ["O", 0.5657, 0.8936, 0.7458], ["O", 0.3439, 0.8983, 0.7082], ["Al", 0.0735, 0.8249, 0.5579], ["O", 0.6161, 0.9496, 0.4363], ["Al", 0.3098, 0.5499, 0.8699], ["Sr", 0.9618, 0.0049, 0.9434], ["Sr", 0.2745, 0.3538, 0.7362], ["Sr", 0.1345, 0.4176, 0.4759], ["Sr", 0.5791, 0.1719, 0.9119], ["Sr", 0.8252, 0.9926, 0.5395], ["Sr", 0.7728, 0.5142, 0.4459], ["Al", 0.3563, 0.3925, 0.9384], ["O", 0.9557, 0.7863, 0.9539], ["Sr", 0.0038, 0.8965, 0.6409], ["O", 0.4414, 0.3625, 0.7959], ["O", 0.1998, 0.2412, 0.4376], ["O", 0.5511, 0.4948, 0.4378], ["O", 0.9984, 0.5349, 0.4327], ["Al", 0.4847, 0.8262, 0.5678], ["O", 0.5085, 0.7853, 0.9445], ["Sr", 0.667, 0.466, 0.7583]]}, "structure_after_r2scan": {"lattice_angstrom": [[11.361, 0.0, 0.0], [0.0, 11.361, 0.0], [0.0, 0.0, 36.507]], "sites_fractional": [["Ge", 0.0012, 0.967, 0.3836], ["Ge", 0.2693, 0.2575, 0.3949], ["Ge", 0.9848, 0.4751, 0.388], ["Ge", 0.274, 0.771, 0.3957], ["Ge", 0.5041, 0.9393, 0.3964], ["Ge", 0.7599, 0.2638, 0.3851], ["Ge", 0.4879, 0.4648, 0.3924], ["Ge", 0.7787, 0.7602, 0.3786], ["Ge", 0.1355, 0.3671, 0.3526], ["Ge", 0.3888, 0.1099, 0.3593], ["Ge", 0.145, 0.8641, 0.3483], ["Ge", 0.375, 0.6209, 0.3563], ["Ge", 0.622, 0.3714, 0.3477], ["Ge", 0.8813, 0.1193, 0.3508], ["Ge", 0.6264, 0.8663, 0.3463], ["Ge", 0.887, 0.6129, 0.3461], ["Ge", 0.0028, 0.25, 0.3121], ["Ge", 0.2588, 0.0052, 0.3127], ["Ge", 0.0062, 0.7499, 0.3101], ["Ge", 0.2518, 0.5015, 0.3131], ["Ge", 0.4935, 0.2411, 0.3126], ["Ge", 0.7503, 0.002, 0.3109], ["Ge", 0.4947, 0.7399, 0.3114], ["Ge", 0.7477, 0.4987, 0.3099], ["Ge", 0.125, 0.125, 0.2723], ["Ge", 0.375, 0.375, 0.2723], ["Ge", 0.125, 0.625, 0.2723], ["Ge", 0.375, 0.875, 0.2723], ["Ge", 0.625, 0.125, 0.2723], ["Ge", 0.875, 0.375, 0.2723], ["Ge", 0.625, 0.625, 0.2723], ["Ge", 0.875, 0.875, 0.2723], ["Ge", 0.0, 0.0, 0.2334], ["Ge", 0.25, 0.25, 0.2334], ["Ge", 0.0, 0.5, 0.2334], ["Ge", 0.25, 0.75, 0.2334], ["Ge", 0.5, 0.0, 0.2334], ["Ge", 0.75, 0.25, 0.2334], ["Ge", 0.5, 0.5, 0.2334], ["Ge", 0.75, 0.75, 0.2334], ["Ge", 0.125, 0.375, 0.1945], ["Ge", 0.375, 0.125, 0.1945], ["Ge", 0.125, 0.875, 0.1945], ["Ge", 0.375, 0.625, 0.1945], ["Ge", 0.625, 0.375, 0.1945], ["Ge", 0.875, 0.125, 0.1945], ["Ge", 0.625, 0.875, 0.1945], ["Ge", 0.875, 0.625, 0.1945], ["Ge", 0.0, 0.25, 0.1556], ["Ge", 0.25, 0.0, 0.1556], ["Ge", 0.0, 0.75, 0.1556], ["Ge", 0.25, 0.5, 0.1556], ["Ge", 0.5, 0.25, 0.1556], ["Ge", 0.75, 0.0, 0.1556], ["Ge", 0.5, 0.75, 0.1556], ["Ge", 0.75, 0.5, 0.1556], ["Ge", 0.125, 0.125, 0.1167], ["Ge", 0.375, 0.375, 0.1167], ["Ge", 0.125, 0.625, 0.1167], ["Ge", 0.375, 0.875, 0.1167], ["Ge", 0.625, 0.125, 0.1167], ["Ge", 0.875, 0.375, 0.1167], ["Ge", 0.625, 0.625, 0.1167], ["Ge", 0.875, 0.875, 0.1167], ["Ge", 0.9966, 0.9998, 0.0783], ["Ge", 0.2494, 0.2551, 0.0768], ["Ge", 0.9929, 0.4997, 0.0773], ["Ge", 0.2501, 0.7487, 0.0782], ["Ge", 0.4958, 0.0078, 0.078], ["Ge", 0.7523, 0.2518, 0.0765], ["Ge", 0.4915, 0.5118, 0.0774], ["Ge", 0.7434, 0.758, 0.0753], ["Ge", 0.1068, 0.3626, 0.0376], ["Ge", 0.3828, 0.1375, 0.0374], ["Ge", 0.1234, 0.8742, 0.0416], ["Ge", 0.379, 0.6455, 0.0344], ["Ge", 0.6279, 0.3951, 0.0421], ["Ge", 0.8856, 0.1267, 0.0366], ["Ge", 0.6156, 0.8956, 0.0349], ["Ge", 0.8702, 0.6296, 0.038], ["Ge", 0.0343, 0.2059, 0.9909], ["Ge", 0.2467, 0.0047, 0.0063], ["Ge", 0.0151, 0.7347, 0.0005], ["Ge", 0.2159, 0.521, 0.0092], ["Ge", 0.5406, 0.257, 0.0008], ["Ge", 0.7272, 0.0424, 0.9966], ["Ge", 0.4606, 0.8295, 0.9903], ["Ge", 0.7473, 0.5074, 0.9981], ["Sr", 0.3173, 0.6913, 0.6164], ["Sr", 0.8438, 0.6454, 0.8265], ["O", 0.9186, 0.1152, 0.6385], ["Sr", 0.557, 0.2997, 0.4721], ["Sr", 0.9447, 0.6142, 0.5957], ["Sr", 0.3679, 0.651, 0.7107], ["Sr", 0.5299, 0.103, 0.5818], ["O", 0.6815, 0.5702, 0.9596], ["O", 0.0023, 0.0811, 0.8005], ["Sr", 0.4359, 0.0445, 0.8013], ["O", 0.3064, 0.0435, 0.522], ["O", 0.3862, 0.3558, 0.4104], ["O", 0.753, 0.3522, 0.5029], ["O", 0.2371, 0.3907, 0.8577], ["Sr", 0.1966, 0.7123, 0.8001], ["O", 0.3938, 0.4976, 0.9105], ["Al", 0.3216, 0.2663, 0.8709], ["Al", 0.7107, 0.8412, 0.7556], ["O", 0.8025, 0.7666, 0.8773], ["Sr", 0.7162, 0.746, 0.6648], ["O", 0.9185, 0.6938, 0.6538], ["O", 0.1304, 0.7688, 0.7395], ["O", 0.3839, 0.5824, 0.8347], ["O", 0.2895, 0.1401, 0.5848], ["O", 0.114, 0.8106, 0.5103], ["O", 0.197, 0.6206, 0.8891], ["Sr", 0.4529, 0.9237, 0.4882], ["Al", 0.2232, 0.7028, 0.5272], ["O", 0.7757, 0.877, 0.7121], ["O", 0.8995, 0.1314, 0.7306], ["Sr", 0.022, 0.7354, 0.8919], ["Al", 0.9729, 0.1969, 0.7683], ["O", 0.9625, 0.3808, 0.5305], ["O", 0.191, 0.2692, 0.5251], ["O", 0.7849, 0.931, 0.7867], ["O", 0.9566, 0.4765, 0.8604], ["O", 0.7115, 0.6938, 0.7733], ["O", 0.7958, 0.8745, 0.4806], ["O", 0.8775, 0.2987, 0.7899], ["O", 0.3661, 0.772, 0.5268], ["Al", 0.5003, 0.8994, 0.7112], ["Sr", 0.6995, 0.7117, 0.5371], ["O", 0.5887, 0.9126, 0.5467], ["O", 0.0152, 0.7855, 0.825], ["Sr", 0.1864, 0.4526, 0.564], ["N", 0.1213, 0.9861, 0.689], ["N", 0.3899, 0.8555, 0.419], ["Sr", 0.1584, 0.9823, 0.8322], ["Sr", 0.5128, 0.2511, 0.678], ["O", 0.4583, 0.2527, 0.5325], ["O", 0.7718, 0.4989, 0.5717], ["Sr", 0.9695, 0.9287, 0.7464], ["O", 0.7484, 0.9799, 0.9518], ["Sr", 0.9985, 0.7458, 0.4577], ["Al", 0.8304, 0.4681, 0.5282], ["O", 0.7313, 0.2942, 0.9122], ["N", 0.9568, 0.223, 0.947], ["Sr", 0.072, 0.4101, 0.9169], ["Sr", 0.8099, 0.2972, 0.6097], ["Sr", 0.7556, 0.0852, 0.6826], ["O", 0.9126, 0.8153, 0.5691], ["Sr", 0.3249, 0.0308, 0.6553], ["O", 0.8438, 0.1776, 0.5584], ["O", 0.8428, 0.4027, 0.979], ["N", 0.144, 0.6836, 0.5722], ["Sr", 0.8766, 0.9395, 0.8426], ["N", 0.3345, 0.9143, 0.9728], ["O", 0.8398, 0.5933, 0.5015], ["N", 0.3788, 0.9072, 0.5956], ["O", 0.5779, 0.7413, 0.4821], ["O", 0.731, 0.7108, 0.4224], ["Sr", 0.5111, 0.7348, 0.8027], ["O", 0.8651, 0.3741, 0.4], ["Sr", 0.5319, 0.4331, 0.5846], ["Al", 0.2447, 0.3864, 0.6467], ["Al", 0.2, 0.8589, 0.7054], ["O", 0.2892, 0.2536, 0.6707], ["O", 0.6387, 0.2791, 0.7283], ["Al", 0.5435, 0.309, 0.8318], ["O", 0.0355, 0.9904, 0.4296], ["O", 0.6488, 0.4243, 0.8336], ["O", 0.3011, 0.1255, 0.8532], ["Al", 0.3166, 0.1943, 0.5386], ["Sr", 0.8212, 0.3155, 0.8523], ["O", 0.4856, 0.3177, 0.9577], ["Sr", 0.0622, 0.1798, 0.5853], ["Sr", 0.8207, 0.0489, 0.4414], ["O", 0.1255, 0.6306, 0.984], ["O", 0.534, 0.7604, 0.6917], ["O", 0.5306, 0.029, 0.6855], ["O", 0.2389, 0.4849, 0.6854], ["Sr", 0.1311, 0.0835, 0.479], ["O", 0.117, 0.9598, 0.5743], ["O", 0.2397, 0.5639, 0.5055], ["O", 0.2341, 0.5031, 0.7782], ["O", 0.0742, 0.9505, 0.8916], ["Sr", 0.3998, 0.6401, 0.4642], ["Sr", 0.0842, 0.3959, 0.8106], ["Al", 0.6796, 0.8135, 0.4554], ["O", 0.9261, 0.1431, 0.4899], ["O", 0.2033, 0.7026, 0.4322], ["Sr", 0.2438, 0.0493, 0.9202], ["Al", 0.2728, 0.988, 0.5687], ["Sr", 0.7191, 0.139, 0.7705], ["O", 0.2764, 0.2646, 0.9179], ["O", 0.0996, 0.2702, 0.7531], ["Al", 0.3793, 0.4913, 0.7953], ["N", 0.61, 0.2619, 0.6207], ["Sr", 0.6045, 0.4683, 0.9057], ["Al", 0.8044, 0.2762, 0.9546], ["Al", 0.8721, 0.2535, 0.5178], ["O", 0.474, 0.2967, 0.8751], ["O", 0.6953, 0.2236, 0.427], ["O", 0.2541, 0.4547, 0.9662], ["O", 0.4677, 0.5648, 0.7632], ["Sr", 0.7257, 0.7679, 0.9394], ["Sr", 0.3092, 0.6764, 0.9425], ["Sr", 0.071, 0.6186, 0.6933], ["O", 0.2114, 0.7518, 0.6693], ["O", 0.529, 0.6837, 0.5813], ["N", 0.1389, 0.0881, 0.979], ["O", 0.1051, 0.3606, 0.6239], ["Sr", 0.0585, 0.187, 0.6855], ["O", 0.3394, 0.8691, 0.8141], ["O", 0.8827, 0.8651, 0.3967], ["O", 0.3359, 0.4556, 0.6129], ["N", 0.672, 0.186, 0.9798], ["O", 0.6081, 0.1686, 0.8263], ["O", 0.5635, 0.9031, 0.7569], ["O", 0.3474, 0.8886, 0.7174], ["Al", 0.0639, 0.8197, 0.5566], ["O", 0.6103, 0.9463, 0.4351], ["Al", 0.3032, 0.5265, 0.8716], ["Sr", 0.9616, 0.9938, 0.945], ["Sr", 0.2775, 0.3426, 0.7338], ["Sr", 0.1219, 0.4089, 0.4749], ["Sr", 0.5837, 0.1532, 0.9151], ["Sr", 0.8151, 0.9789, 0.538], ["Sr", 0.768, 0.5104, 0.4457], ["Al", 0.3557, 0.3769, 0.94], ["O", 0.9535, 0.7796, 0.9583], ["Sr", 0.0116, 0.8992, 0.6382], ["O", 0.4337, 0.3444, 0.7984], ["O", 0.1991, 0.237, 0.437], ["O", 0.548, 0.4913, 0.4371], ["O", 0.9945, 0.5322, 0.4327], ["Al", 0.4703, 0.8184, 0.5648], ["O", 0.5087, 0.7657, 0.9491], ["Sr", 0.6547, 0.4555, 0.7637]]}, "definitions": "The barrier for holes is the channel's valence edge less the insulator's, and that for electrons is the insulator's conduction edge less the channel's. By our own rule, the glass's valence edge passes over one filled level for every 20 anions, which in oxides usually puts it 0.2 to 0.7 eV under the highest, and with nitrogen can put it further. Its conduction edge passes over up to as many empty levels that are spread over fewer than ten atoms.", "run_times": ["r²SCAN and HSE06 on the channel's crystal in our DFT code (8 atoms): 44 s on 16 vCPUs (Intel Xeon).", "melt, quench and vibrations of the glass with PET-MAD, 6 runs (111 atoms): 1,860 to 1,926 s each on 4 vCPUs (AMD EPYC).", "r²SCAN relaxation of the glass in our DFT code, 6 runs (111 atoms): 168 to 1,199 s each on 16 vCPUs (Intel Xeon).", "levels of the glass in our DFT code, once with HSE06 and twice with dielectric-dependent PBE0, 6 runs (111 atoms): 402 to 811 s each on 16 vCPUs (Intel Xeon).", "melt and quench of the insulator on the channel with PET-MAD, 10 runs (237 atoms): 472 to 1,606 s each on 16 vCPUs (AMD EPYC, Intel Xeon).", "r²SCAN relaxation of the stack in our DFT code, 10 runs (237 atoms): 484 to 1,150 s each on 16 vCPUs (AMD EPYC, Intel Xeon)."]}